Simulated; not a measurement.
{"series": "On surfaces of HfF₄, SiCl₂(CH₃)₂ hands one Cl to a metal atom, and leaves with one of the surface's halogen atoms", "what_changes": "the face or the site", "about": "These values are gathered from the members' own records, and the series may have further members that aren't given here. A pair of members is compared in the methods that have both. The methods disagree on it if two put it in opposite orders, each by more than any stated margin, and it's otherwise too close to tell if one is within that margin. Signs are counted likewise. A percentage is null where the mean size is within the margin. Agreement between methods doesn't show that they're right.", "quantities": [{"quantity": "the barrier from the lowest earlier minimum on the surface to the saddle, in eV", "methods_and_checks": ["A model of a step in thermal atomic layer etching. Materials and reagents are varied systematically, so this pair needn't be a known or workable etch. A star marks what is bound to the surface. Each gas is the one written molecule, though some would condense or form dimers, as those of Al and Ga do strongly. Plane-wave PAW DFT on slabs in the DFT code, with no zero-point terms. A learned potential proposed the structures, r²SCAN+rVV10 converged them, and any other method is a single point on those. This sort missed our check against the temperatures at which chlorosilanes begin to exchange Cl for F on fluoride powders, which tests only an order. Over 14 cases, the path's highest point over the free reagent in r²SCAN+rVV10 put 16 of 22 like pairs (73%) in the measured order, where the mark was 75% and chance gives 50%. No other reagent or sort of surface was tested. Si(CH₃)₄, which doesn't react, lay above SiCl₄ on 5 of the 5 fluorides that have both values, where the mark was 5 of 6. No single step's measured barrier was found. RPBE has no dispersion term, so can put a state that dispersion binds, as it does a large adsorbed molecule, far too high. The methods' agreement is therefore also counted without it. A search with twice the effort and another seed led DFT to a highest saddle or a product over 0.1 eV lower in 8 of 28 repeated cases (by up to 1.19 eV), and to another sort of outcome in 3. On bare oxides alone, it found a lower one in 4 of 7. "], "members": [{"member": "HfF₄(-111)", "note": "F* + SiCl₂(CH₃)₂ → Cl* + SiFCl(CH₃)₂. Si goes to a terminal F of the same Hf atom.", "r²SCAN+rVV10": 0.51, "HSE06-D3(BJ)": 0.54, "rev-vdW-DF2": 0.51, "RPBE": 0.59, "ωB97M-V": 0.49}, {"member": "HfF₄(100)", "note": "F* + SiCl₂(CH₃)₂ → Cl* + SiFCl(CH₃)₂. Si goes to a terminal F of the same Hf atom.", "r²SCAN+rVV10": 0.9, "HSE06-D3(BJ)": 0.9, "rev-vdW-DF2": 0.84, "RPBE": 0.82, "ωB97M-V": 0.91}, {"member": "HfF₄(100) with one added HfF₄ unit", "note": "F* + SiCl₂(CH₃)₂ → Cl* + SiFCl(CH₃)₂. Si goes to a terminal F of the same Hf atom. Its starting surface lies 0.1 eV above its lowest form. Its own record lists a doubt. It counts from the gas bound at another site.", "r²SCAN+rVV10": 0.87, "HSE06-D3(BJ)": 0.87, "rev-vdW-DF2": 0.76, "RPBE": 0.45, "ωB97M-V": 0.88}, {"member": "amorphous HfF₄", "note": "F* + SiCl₂(CH₃)₂ → Cl* + SiFCl(CH₃)₂. Si goes to a terminal F of the same Hf atom. Its own record lists a doubt.", "r²SCAN+rVV10": 0.64, "HSE06-D3(BJ)": 0.67, "rev-vdW-DF2": 0.65, "RPBE": 0.9, "ωB97M-V": 0.63}], "agreement": {"margin": 0.03, "all methods but RPBE": {"on_each_member's_sign": {"agree": 4, "disagree": 0}, "on_each_pair's_order": {"agree": 5, "disagree": 0, "too_close_to_tell": 1}}, "all methods": {"on_each_member's_sign": {"agree": 4, "disagree": 0}, "on_each_pair's_order": {"agree": 2, "disagree": 3, "too_close_to_tell": 1}}, "HSE06-D3(BJ) against r²SCAN+rVV10": {"on_each_member's_sign": {"agree": 4, "disagree": 0}, "on_each_pair's_order": {"agree": 5, "disagree": 0, "too_close_to_tell": 1}, "mean_difference": 0.015, "mean_absolute_difference_as_percent_of_the_mean_size": 2.1, "mean_absolute_difference_in_changes_between_members_as_percent_of_their_mean_size": 8.6}, "rev-vdW-DF2 against r²SCAN+rVV10": {"on_each_member's_sign": {"agree": 4, "disagree": 0}, "on_each_pair's_order": {"agree": 5, "disagree": 0, "too_close_to_tell": 1}, "mean_difference": -0.04, "mean_absolute_difference_as_percent_of_the_mean_size": 6.2, "mean_absolute_difference_in_changes_between_members_as_percent_of_their_mean_size": 30.0}, "ωB97M-V against r²SCAN+rVV10": {"on_each_member's_sign": {"agree": 4, "disagree": 0}, "on_each_pair's_order": {"agree": 5, "disagree": 0, "too_close_to_tell": 1}, "mean_difference": -0.0025, "mean_absolute_difference_as_percent_of_the_mean_size": 1.7, "mean_absolute_difference_in_changes_between_members_as_percent_of_their_mean_size": 7.9}, "RPBE against r²SCAN+rVV10": {"on_each_member's_sign": {"agree": 4, "disagree": 0}, "on_each_pair's_order": {"agree": 2, "disagree": 3, "too_close_to_tell": 1}, "mean_difference": -0.04, "mean_absolute_difference_as_percent_of_the_mean_size": 28.8, "mean_absolute_difference_in_changes_between_members_as_percent_of_their_mean_size": 157.1}}}, {"quantity": "the largest rise on the whole way from the reactants to the products, any desorption included, in eV", "methods_and_checks": ["A model of a step in thermal atomic layer etching. Materials and reagents are varied systematically, so this pair needn't be a known or workable etch. A star marks what is bound to the surface. Each gas is the one written molecule, though some would condense or form dimers, as those of Al and Ga do strongly. Plane-wave PAW DFT on slabs in the DFT code, with no zero-point terms. A learned potential proposed the structures, r²SCAN+rVV10 converged them, and any other method is a single point on those. This sort missed our check against the temperatures at which chlorosilanes begin to exchange Cl for F on fluoride powders, which tests only an order. Over 14 cases, the path's highest point over the free reagent in r²SCAN+rVV10 put 16 of 22 like pairs (73%) in the measured order, where the mark was 75% and chance gives 50%. No other reagent or sort of surface was tested. Si(CH₃)₄, which doesn't react, lay above SiCl₄ on 5 of the 5 fluorides that have both values, where the mark was 5 of 6. No single step's measured barrier was found. RPBE has no dispersion term, so can put a state that dispersion binds, as it does a large adsorbed molecule, far too high. The methods' agreement is therefore also counted without it. A search with twice the effort and another seed led DFT to a highest saddle or a product over 0.1 eV lower in 8 of 28 repeated cases (by up to 1.19 eV), and to another sort of outcome in 3. On bare oxides alone, it found a lower one in 4 of 7. "], "members": [{"member": "HfF₄(-111)", "note": "F* + SiCl₂(CH₃)₂ → Cl* + SiFCl(CH₃)₂. Si goes to a terminal F of the same Hf atom. In r²SCAN+rVV10 it is the leaving molecule's desorption (with any later settling of the surface), after the exchange, from the most strongly bound state that a separate search found, into which no path was calculated. Along the path alone it's 0.51 eV.", "r²SCAN+rVV10": 0.75, "HSE06-D3(BJ)": 0.71, "rev-vdW-DF2": 0.56, "RPBE": 1.41, "ωB97M-V": 0.76}, {"member": "HfF₄(100)", "note": "F* + SiCl₂(CH₃)₂ → Cl* + SiFCl(CH₃)₂. Si goes to a terminal F of the same Hf atom. In r²SCAN+rVV10 it is the leaving molecule's desorption (with any later settling of the surface), after the exchange, from the most strongly bound state that a separate search found, into which no path was calculated. Along the path alone it's 0.90 eV.", "r²SCAN+rVV10": 1.14, "HSE06-D3(BJ)": 1.08, "rev-vdW-DF2": 0.89, "RPBE": 1.19, "ωB97M-V": 1.18}, {"member": "HfF₄(100) with one added HfF₄ unit", "note": "F* + SiCl₂(CH₃)₂ → Cl* + SiFCl(CH₃)₂. Si goes to a terminal F of the same Hf atom. Its starting surface lies 0.1 eV above its lowest form. In r²SCAN+rVV10 it is the leaving molecule's desorption (with any later settling of the surface), after the exchange, from the most strongly bound state that was found, into which no path was calculated. Along the path alone it's 0.87 eV. Its own record lists a doubt.", "r²SCAN+rVV10": 1.18, "HSE06-D3(BJ)": 1.1, "rev-vdW-DF2": 0.89, "RPBE": 0.86, "ωB97M-V": 1.19}, {"member": "amorphous HfF₄", "note": "F* + SiCl₂(CH₃)₂ → Cl* + SiFCl(CH₃)₂. Si goes to a terminal F of the same Hf atom. In r²SCAN+rVV10 it is the leaving molecule's desorption (with any later settling of the surface), after the exchange, from the most strongly bound state that a separate search found, into which no path was calculated. Along the path alone it's 0.75 eV. Its own record lists a doubt.", "r²SCAN+rVV10": 0.96, "HSE06-D3(BJ)": 0.99, "rev-vdW-DF2": 0.85, "RPBE": 0.95, "ωB97M-V": 0.97}], "agreement": {"margin": 0.03, "all methods but RPBE": {"on_each_member's_sign": {"agree": 4, "disagree": 0}, "on_each_pair's_order": {"agree": 5, "disagree": 0, "too_close_to_tell": 1}}, "all methods": {"on_each_member's_sign": {"agree": 4, "disagree": 0}, "on_each_pair's_order": {"agree": 1, "disagree": 5}}, "HSE06-D3(BJ) against r²SCAN+rVV10": {"on_each_member's_sign": {"agree": 4, "disagree": 0}, "on_each_pair's_order": {"agree": 5, "disagree": 0, "too_close_to_tell": 1}, "mean_difference": -0.0375, "mean_absolute_difference_as_percent_of_the_mean_size": 5.2, "mean_absolute_difference_in_changes_between_members_as_percent_of_their_mean_size": 23.8}, "rev-vdW-DF2 against r²SCAN+rVV10": {"on_each_member's_sign": {"agree": 4, "disagree": 0}, "on_each_pair's_order": {"agree": 5, "disagree": 0, "too_close_to_tell": 1}, "mean_difference": -0.21, "mean_absolute_difference_as_percent_of_the_mean_size": 20.8, "mean_absolute_difference_in_changes_between_members_as_percent_of_their_mean_size": 40.8}, "ωB97M-V against r²SCAN+rVV10": {"on_each_member's_sign": {"agree": 4, "disagree": 0}, "on_each_pair's_order": {"agree": 5, "disagree": 0, "too_close_to_tell": 1}, "mean_difference": 0.0175, "mean_absolute_difference_as_percent_of_the_mean_size": 1.7, "mean_absolute_difference_in_changes_between_members_as_percent_of_their_mean_size": 6.1}, "RPBE against r²SCAN+rVV10": {"on_each_member's_sign": {"agree": 4, "disagree": 0}, "on_each_pair's_order": {"agree": 1, "disagree": 5}, "mean_difference": 0.095, "mean_absolute_difference_as_percent_of_the_mean_size": 25.8, "mean_absolute_difference_in_changes_between_members_as_percent_of_their_mean_size": 204.1}}}, {"quantity": "the saddle's energy from the gas, in eV", "methods_and_checks": ["A model of a step in thermal atomic layer etching. Materials and reagents are varied systematically, so this pair needn't be a known or workable etch. A star marks what is bound to the surface. Each gas is the one written molecule, though some would condense or form dimers, as those of Al and Ga do strongly. Plane-wave PAW DFT on slabs in the DFT code, with no zero-point terms. A learned potential proposed the structures, r²SCAN+rVV10 converged them, and any other method is a single point on those. This sort missed our check against the temperatures at which chlorosilanes begin to exchange Cl for F on fluoride powders, which tests only an order. Over 14 cases, the path's highest point over the free reagent in r²SCAN+rVV10 put 16 of 22 like pairs (73%) in the measured order, where the mark was 75% and chance gives 50%. No other reagent or sort of surface was tested. Si(CH₃)₄, which doesn't react, lay above SiCl₄ on 5 of the 5 fluorides that have both values, where the mark was 5 of 6. No single step's measured barrier was found. RPBE has no dispersion term, so can put a state that dispersion binds, as it does a large adsorbed molecule, far too high. The methods' agreement is therefore also counted without it. A search with twice the effort and another seed led DFT to a highest saddle or a product over 0.1 eV lower in 8 of 28 repeated cases (by up to 1.19 eV), and to another sort of outcome in 3. On bare oxides alone, it found a lower one in 4 of 7. "], "members": [{"member": "HfF₄(-111)", "note": "F* + SiCl₂(CH₃)₂ → Cl* + SiFCl(CH₃)₂. Si goes to a terminal F of the same Hf atom.", "r²SCAN+rVV10": -0.15, "HSE06-D3(BJ)": -0.05, "rev-vdW-DF2": 0.12, "RPBE": 1.41, "ωB97M-V": -0.15}, {"member": "HfF₄(100)", "note": "F* + SiCl₂(CH₃)₂ → Cl* + SiFCl(CH₃)₂. Si goes to a terminal F of the same Hf atom.", "r²SCAN+rVV10": -0.06, "HSE06-D3(BJ)": -0.01, "rev-vdW-DF2": 0.12, "RPBE": 1.19, "ωB97M-V": -0.08}, {"member": "HfF₄(100) with one added HfF₄ unit", "note": "F* + SiCl₂(CH₃)₂ → Cl* + SiFCl(CH₃)₂. Si goes to a terminal F of the same Hf atom. Its starting surface lies 0.1 eV above its lowest form. Its own record lists a doubt.", "r²SCAN+rVV10": -0.11, "HSE06-D3(BJ)": -0.06, "rev-vdW-DF2": 0.04, "RPBE": 0.86, "ωB97M-V": -0.12}, {"member": "amorphous HfF₄", "note": "F* + SiCl₂(CH₃)₂ → Cl* + SiFCl(CH₃)₂. Si goes to a terminal F of the same Hf atom. Its own record lists a doubt.", "r²SCAN+rVV10": -0.14, "HSE06-D3(BJ)": -0.13, "rev-vdW-DF2": 0.0, "RPBE": 0.95, "ωB97M-V": -0.13}], "agreement": {"margin": 0.03, "all methods but RPBE": {"on_each_member's_sign": {"agree": 0, "disagree": 3, "too_close_to_tell": 1}, "on_each_pair's_order": {"agree": 2, "disagree": 1, "too_close_to_tell": 3}}, "all methods": {"on_each_member's_sign": {"agree": 0, "disagree": 4}, "on_each_pair's_order": {"agree": 2, "disagree": 3, "too_close_to_tell": 1}}, "HSE06-D3(BJ) against r²SCAN+rVV10": {"on_each_member's_sign": {"agree": 3, "disagree": 0, "too_close_to_tell": 1}, "on_each_pair's_order": {"agree": 3, "disagree": 0, "too_close_to_tell": 3}, "mean_difference": 0.0525, "mean_absolute_difference_as_percent_of_the_mean_size": 45.7, "mean_absolute_difference_in_changes_between_members_as_percent_of_their_mean_size": 90.0}, "rev-vdW-DF2 against r²SCAN+rVV10": {"on_each_member's_sign": {"agree": 0, "disagree": 3, "too_close_to_tell": 1}, "on_each_pair's_order": {"agree": 2, "disagree": 1, "too_close_to_tell": 3}, "mean_difference": 0.185, "mean_absolute_difference_as_percent_of_the_mean_size": 160.9, "mean_absolute_difference_in_changes_between_members_as_percent_of_their_mean_size": 140.0}, "ωB97M-V against r²SCAN+rVV10": {"on_each_member's_sign": {"agree": 4, "disagree": 0}, "on_each_pair's_order": {"agree": 3, "disagree": 0, "too_close_to_tell": 3}, "mean_difference": -0.005, "mean_absolute_difference_as_percent_of_the_mean_size": 8.7, "mean_absolute_difference_in_changes_between_members_as_percent_of_their_mean_size": 33.3}, "RPBE against r²SCAN+rVV10": {"on_each_member's_sign": {"agree": 0, "disagree": 4}, "on_each_pair's_order": {"agree": 2, "disagree": 2, "too_close_to_tell": 2}, "mean_difference": 1.22, "mean_absolute_difference_as_percent_of_the_mean_size": 1058.7, "mean_absolute_difference_in_changes_between_members_as_percent_of_their_mean_size": 643.3}}}, {"quantity": "the adsorption energy, in eV", "methods_and_checks": ["A model of a step in thermal atomic layer etching. Materials and reagents are varied systematically, so this pair needn't be a known or workable etch. A star marks what is bound to the surface. Each gas is the one written molecule, though some would condense or form dimers, as those of Al and Ga do strongly. Plane-wave PAW DFT on slabs in the DFT code, with no zero-point terms. A learned potential proposed the structures, r²SCAN+rVV10 converged them, and any other method is a single point on those. This sort missed our check against the temperatures at which chlorosilanes begin to exchange Cl for F on fluoride powders, which tests only an order. Over 14 cases, the path's highest point over the free reagent in r²SCAN+rVV10 put 16 of 22 like pairs (73%) in the measured order, where the mark was 75% and chance gives 50%. No other reagent or sort of surface was tested. Si(CH₃)₄, which doesn't react, lay above SiCl₄ on 5 of the 5 fluorides that have both values, where the mark was 5 of 6. No single step's measured barrier was found. RPBE has no dispersion term, so can put a state that dispersion binds, as it does a large adsorbed molecule, far too high. The methods' agreement is therefore also counted without it. A search with twice the effort and another seed led DFT to a highest saddle or a product over 0.1 eV lower in 8 of 28 repeated cases (by up to 1.19 eV), and to another sort of outcome in 3. On bare oxides alone, it found a lower one in 4 of 7. "], "members": [{"member": "HfF₄(-111)", "note": "F* + SiCl₂(CH₃)₂ → Cl* + SiFCl(CH₃)₂.", "r²SCAN+rVV10": -0.66, "HSE06-D3(BJ)": -0.59, "rev-vdW-DF2": -0.39, "RPBE": 0.82, "ωB97M-V": -0.64}, {"member": "HfF₄(100)", "note": "F* + SiCl₂(CH₃)₂ → Cl* + SiFCl(CH₃)₂.", "r²SCAN+rVV10": -0.96, "HSE06-D3(BJ)": -0.9, "rev-vdW-DF2": -0.72, "RPBE": 0.37, "ωB97M-V": -0.99}, {"member": "HfF₄(100) with one added HfF₄ unit", "note": "F* + SiCl₂(CH₃)₂ → Cl* + SiFCl(CH₃)₂. Its starting surface lies 0.1 eV above its lowest form. Its own record lists a doubt.", "r²SCAN+rVV10": -0.98, "HSE06-D3(BJ)": -0.93, "rev-vdW-DF2": -0.72, "RPBE": 0.41, "ωB97M-V": -1.0}, {"member": "amorphous HfF₄", "note": "F* + SiCl₂(CH₃)₂ → Cl* + SiFCl(CH₃)₂. Its own record lists a doubt.", "r²SCAN+rVV10": -0.78, "HSE06-D3(BJ)": -0.8, "rev-vdW-DF2": -0.65, "RPBE": 0.05, "ωB97M-V": -0.76}], "agreement": {"margin": 0.03, "all methods but RPBE": {"on_each_member's_sign": {"agree": 4, "disagree": 0}, "on_each_pair's_order": {"agree": 5, "disagree": 0, "too_close_to_tell": 1}}, "all methods": {"on_each_member's_sign": {"agree": 0, "disagree": 4}, "on_each_pair's_order": {"agree": 3, "disagree": 2, "too_close_to_tell": 1}}, "HSE06-D3(BJ) against r²SCAN+rVV10": {"on_each_member's_sign": {"agree": 4, "disagree": 0}, "on_each_pair's_order": {"agree": 5, "disagree": 0, "too_close_to_tell": 1}, "mean_difference": 0.04, "mean_absolute_difference_as_percent_of_the_mean_size": 5.9, "mean_absolute_difference_in_changes_between_members_as_percent_of_their_mean_size": 24.6}, "rev-vdW-DF2 against r²SCAN+rVV10": {"on_each_member's_sign": {"agree": 4, "disagree": 0}, "on_each_pair's_order": {"agree": 5, "disagree": 0, "too_close_to_tell": 1}, "mean_difference": 0.225, "mean_absolute_difference_as_percent_of_the_mean_size": 26.6, "mean_absolute_difference_in_changes_between_members_as_percent_of_their_mean_size": 38.6}, "ωB97M-V against r²SCAN+rVV10": {"on_each_member's_sign": {"agree": 4, "disagree": 0}, "on_each_pair's_order": {"agree": 5, "disagree": 0, "too_close_to_tell": 1}, "mean_difference": -0.0025, "mean_absolute_difference_as_percent_of_the_mean_size": 2.7, "mean_absolute_difference_in_changes_between_members_as_percent_of_their_mean_size": 16.7}, "RPBE against r²SCAN+rVV10": {"on_each_member's_sign": {"agree": 0, "disagree": 4}, "on_each_pair's_order": {"agree": 3, "disagree": 2, "too_close_to_tell": 1}, "mean_difference": 1.26, "mean_absolute_difference_as_percent_of_the_mean_size": 148.8, "mean_absolute_difference_in_changes_between_members_as_percent_of_their_mean_size": 176.3}}}, {"quantity": "the reaction energy, in eV", "methods_and_checks": ["A model of a step in thermal atomic layer etching. Materials and reagents are varied systematically, so this pair needn't be a known or workable etch. A star marks what is bound to the surface. Each gas is the one written molecule, though some would condense or form dimers, as those of Al and Ga do strongly. Plane-wave PAW DFT on slabs in the DFT code, with no zero-point terms. A learned potential proposed the structures, r²SCAN+rVV10 converged them, and any other method is a single point on those. This sort missed our check against the temperatures at which chlorosilanes begin to exchange Cl for F on fluoride powders, which tests only an order. Over 14 cases, the path's highest point over the free reagent in r²SCAN+rVV10 put 16 of 22 like pairs (73%) in the measured order, where the mark was 75% and chance gives 50%. No other reagent or sort of surface was tested. Si(CH₃)₄, which doesn't react, lay above SiCl₄ on 5 of the 5 fluorides that have both values, where the mark was 5 of 6. No single step's measured barrier was found. RPBE has no dispersion term, so can put a state that dispersion binds, as it does a large adsorbed molecule, far too high. The methods' agreement is therefore also counted without it. A search with twice the effort and another seed led DFT to a highest saddle or a product over 0.1 eV lower in 8 of 28 repeated cases (by up to 1.19 eV), and to another sort of outcome in 3. On bare oxides alone, it found a lower one in 4 of 7. "], "members": [{"member": "HfF₄(-111)", "note": "F* + SiCl₂(CH₃)₂ → Cl* + SiFCl(CH₃)₂.", "r²SCAN+rVV10": -0.26, "HSE06-D3(BJ)": -0.26, "rev-vdW-DF2": -0.2, "RPBE": -0.09, "ωB97M-V": -0.26}, {"member": "HfF₄(100)", "note": "F* + SiCl₂(CH₃)₂ → Cl* + SiFCl(CH₃)₂.", "r²SCAN+rVV10": -0.23, "HSE06-D3(BJ)": -0.22, "rev-vdW-DF2": -0.17, "RPBE": -0.05, "ωB97M-V": -0.23}, {"member": "HfF₄(100) with one added HfF₄ unit", "note": "F* + SiCl₂(CH₃)₂ → Cl* + SiFCl(CH₃)₂. The surfaces before and after are each in the lowest form that was found with the ligand on that atom, and not the path's own. Any moves count from a rebuilt surface, 0.09 eV below the prepared one in r²SCAN+rVV10, in which the Hf atom has 6 F as neighbours. r²SCAN+rVV10 chose those forms, and in rev-vdW-DF2, RPBE and HSE06-D3(BJ) the path's own starting surface is lower, and in rev-vdW-DF2 and RPBE the path's own product is lower. Its own record lists a doubt.", "r²SCAN+rVV10": -0.25, "rev-vdW-DF2": -0.18, "RPBE": -0.12, "HSE06-D3(BJ)": -0.23, "ωB97M-V": -0.23}, {"member": "amorphous HfF₄", "note": "F* + SiCl₂(CH₃)₂ → Cl* + SiFCl(CH₃)₂. Its own record lists a doubt.", "r²SCAN+rVV10": -0.29, "HSE06-D3(BJ)": -0.27, "rev-vdW-DF2": -0.21, "RPBE": -0.07, "ωB97M-V": -0.28}], "agreement": {"margin": 0.03, "all methods but RPBE": {"on_each_member's_sign": {"agree": 4, "disagree": 0}, "on_each_pair's_order": {"agree": 1, "disagree": 0, "too_close_to_tell": 5}}, "all methods": {"on_each_member's_sign": {"agree": 4, "disagree": 0}, "on_each_pair's_order": {"agree": 0, "disagree": 1, "too_close_to_tell": 5}}, "HSE06-D3(BJ) against r²SCAN+rVV10": {"on_each_member's_sign": {"agree": 4, "disagree": 0}, "on_each_pair's_order": {"agree": 2, "disagree": 0, "too_close_to_tell": 4}, "mean_difference": 0.0125, "mean_absolute_difference_as_percent_of_the_mean_size": 4.9, "mean_absolute_difference_in_changes_between_members_as_percent_of_their_mean_size": 36.8}, "rev-vdW-DF2 against r²SCAN+rVV10": {"on_each_member's_sign": {"agree": 4, "disagree": 0}, "on_each_pair's_order": {"agree": 1, "disagree": 0, "too_close_to_tell": 5}, "mean_difference": 0.0675, "mean_absolute_difference_as_percent_of_the_mean_size": 26.2, "mean_absolute_difference_in_changes_between_members_as_percent_of_their_mean_size": 36.8}, "ωB97M-V against r²SCAN+rVV10": {"on_each_member's_sign": {"agree": 4, "disagree": 0}, "on_each_pair's_order": {"agree": 2, "disagree": 0, "too_close_to_tell": 4}, "mean_difference": 0.0075, "mean_absolute_difference_as_percent_of_the_mean_size": 2.9, "mean_absolute_difference_in_changes_between_members_as_percent_of_their_mean_size": 36.8}, "RPBE against r²SCAN+rVV10": {"on_each_member's_sign": {"agree": 4, "disagree": 0}, "on_each_pair's_order": {"agree": 0, "disagree": 1, "too_close_to_tell": 5}, "mean_difference": 0.175, "mean_absolute_difference_as_percent_of_the_mean_size": 68.0, "mean_absolute_difference_in_changes_between_members_as_percent_of_their_mean_size": 147.4}}}]}